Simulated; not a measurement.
{"formula": "AgZn2InTe4", "space_group": "I-42m", "property": "point defect", "of": {"defect": "Ag vacancy"}, "method": {"name": "DD-RSH-CAM supercell at one k-point, with the atoms held where r²SCAN+rVV10 left them after a search in PBEsol, and corrected for its size", "program": "VASP 6.6.1, with our DFT code for the band gap and the permittivities, and pydefect 0.10.1 for the correction"}, "notes": ["Charges from +1 to −1 were calculated, in a supercell of 48 atoms whose images lie 11.7 Å apart. There, at one mean-value k-point, away from Γ, VASP relaxed six defect structures with PBEsol, and then, with r²SCAN+rVV10, the best at each charge that the defect held. A relaxation stops, often at its first step in the second functional, once it is predicted to gain under 4 meV more in the first or 8 meV in the second, and that gain is counted. One that runs out of steps may have up to 50 meV left. The size correction (after Kumagai and Oba) uses a static permittivity of 11.1 to 11.4 by axis.", "A shallow level's depth isn't the hybrid's own, since the model takes its mass and permittivity from the study in r²SCAN.", "The remaining notes are on the crystal's structure and ground state.", "r²SCAN+rVV10 puts Cu's and Ag's filled d levels too high, so such a compound's gap is typically 0.6 to 1.1 eV too narrow, and can close.", "With spin–orbit coupling a gap in r²SCAN+rVV10 is usually too narrow, so it needn't be nearer the real one than the gap without."], "caution": "Some of these results are doubtful; see the notes after them.", "values": {"host_band_gap_eV": 1.89, "stable_charges": [0, -1], "transition_levels": [{"charges": "0/-1", "above_valence_band_eV": 0.05, "below_conduction_band_eV": 1.84, "kind": "shallow acceptor"}]}, "structure": {"cell": {"a": 6.259, "c": 12.526}, "sites": [["Ag", "2a", 0, 0, 0], ["Zn", "4d", 0, 0.5, 0.25], ["In", "2b", 0, 0, 0.5], ["Te", "8i", 0.2472, 0.2472, 0.1335]], "relaxed_in": "r²SCAN+rVV10", "starting_structure": "a calculated one from the Materials Project"}, "ground_state": {"method": "r²SCAN+rVV10", "program": "our DFT code", "energy_above_hull_meV_per_atom": 10, "magnetic_order": "none"}, "notes_on_the_results": {"notes": ["VASP then ran DD-RSH-CAM on two of the defect's structures and on the perfect cell, with the atoms held. Those are the states that were stable in r²SCAN or might become so, and the hybrid hasn't tested any other charge. The valence-band top is the perfect cell's highest level, moved by r²SCAN's step from its k-point to the true top, and the gap of 1.9 eV is DD-RSH-CAM's by our DFT code. These values leave out spin–orbit coupling, which narrows the ground state's gap by 0.24 eV. DD-RSH-CAM's share of exact exchange falls from 100% at short range to 12% at long range, which is the inverse of the crystal's electronic permittivity, and is half way between at 0.4 Å.", "As the Fermi level rises through the gap, the defect's charge goes from 0 to −1. (0/−1) is shallow: no deeper state of its hole was found, and a hydrogen-like model with a calculated band mass of 0.5 free-electron masses binds it by roughly 0.054 eV. No positive state was found to be stable in the gap.", "Counting from the valence-band top, the study from r²SCAN+rVV10's energies, in HSE06's gap of 1.5 eV, has (0/−1) shallow, about 0.054 eV from the valence-band top by a hydrogen-like model.", "At a charge of −1, its 4 nearest Te (at first 2.75 Å away) move about 0.2 Å inwards.", "In DD-RSH-CAM some of the charge is in a band at a charge of 0, so that state is left out.", "These further numbers aren't settled. A state at a charge of 0 isn't counted, since some of the charge is in a band. If it is counted, then by DD-RSH-CAM's own states, at 0 and −1, (0/−1) lies 0.05 eV above the valence-band top. The energy of so spread a hole depends on the cell. At its one k-point, the perfect crystal's highest filled level lies 0.29 eV below the valence-band top, and the hole gains up to 0.19 eV by exchange with itself."], "on_the_method": {"known_error": "This sort of defect wasn't checked systematically, but donors' levels deeper than 0.1 eV were 0.4 eV from measured ones on average, and anion vacancies' 0.2 eV."}}, "run_times": {"this_property": ["Our DFT code, r²SCAN DFPT permittivity and Born charges with their ground state (8 atoms, 5×5×5 k-mesh, 7×7×7 k-mesh for the density and further k-points of its own for the field's response): 4.7 min on 4 vCPUs (Intel Xeon 6975P-C).", "Our DFT code, RPA@r²SCAN dielectric matrix at one q-point with its ground state (8 atoms, 4 k-points, 1,024 empty bands, 150 eV screening cutoff): 40 s on 16 vCPUs (AMD EPYC).", "Our DFT code, DD-RSH-CAM single point (8 atoms, 75 k-points): 60 s on 16 vCPUs (AMD EPYC).", "Our DFT code, DD-RSH-CAM's screened stand-in single point with band energies (8 atoms, 75 k-points, bands at 3 k-points): 1.8 min on 16 vCPUs (AMD EPYC).", "Our DFT code, r²SCAN single point, 2 runs (8 atoms): 7 s (36 k-points) and 28 s (147 k-points) on 4 vCPUs.", "Our DFT code, r²SCAN single point with band energies, 2 runs (8 atoms, 36 k-points): 11 s (bands at 10 k-points) and 14 s (bands at 39 k-points) on 4 vCPUs (Intel Xeon 6975P-C).", "Our DFT code, HSE06 single point with band energies (8 atoms, 75 k-points, bands at 3 k-points): 88 s on 16 vCPUs (AMD EPYC).", "Our DFT code, r²SCAN single point with band energies (8 atoms, 75 k-points, bands at 4 k-points): 11 s on 4 vCPUs (AMD EPYC).", "Our DFT code, r²SCAN DFPT Γ-point phonons, permittivity and Born charges with their ground state (8 atoms, 5×5×5 k-mesh, 7×7×7 k-mesh for the density and further k-points of its own for the field's response): 1.7 min on 16 vCPUs (AMD EPYC).", "pydefect, finite-size charge corrections, 6 runs: 2 to 3 s each on 4 vCPUs (AMD EPYC), summing to 13 s.", "Its runs, timed or not, include those on the perfect crystal, and the semilocal search for the defect's structures."]}}